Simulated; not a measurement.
{"series": "Ions by the loss of O from WO2(OH)ₙ, in the gas", "what_changes": "the number of OH ligands, n", "about": "These values are gathered from the members' own records, and the series may have further members that aren't given here. A pair of members is compared in the methods that have both. The methods disagree on it if two put it in opposite orders, each by more than any stated margin, and it's otherwise too close to tell if one is within that margin. Signs are counted likewise. A percentage is null where the mean size is within the margin. Agreement between methods doesn't show that they're right.", "quantities": [{"quantity": "the threshold at 0 K of dissociative attachment, with the electron on what is lost, in eV", "methods_and_checks": ["A threshold is the least energy that an electron has to bring for the parts at rest, with no barrier or resonance calculated, and a negative one means that the step gives out energy. Single points in PySCF, in a triple-zeta basis with diffuse functions (quadruple zeta for CCSD(T)), on ωB97X-D3(BJ) structures, with a shared spin–orbit shift and, unless the value is vertical, zero-point energy. A member may never have been made. Each ion has the lowest form that any start reached. Other isomers weren't searched for, and may lie lower. Thresholds of attachment aren't checked against measurements."], "members": [{"member": "e⁻ + WO2 → WO + O⁻", "note": "The methods disagree on the spin of WO: the singlet is lower in r²SCAN-D4, by up to 0.03 eV. The relaxed WO is taken as the triplet in every method. In ωB97M-V, WO2 is a mixture of spins (⟨S²⟩ is 0.44, against 0.00 for a pure singlet), and no energy is corrected for that.", "ωB97M-V": 5.09, "PBE0-D3(BJ)": 5.38, "r²SCAN-D4": 5.84, "B2GP-PLYP-D3(BJ)": 5.51, "CCSD(T)": 5.32}, {"member": "e⁻ + WO2(OH) → WO(OH) + O⁻", "ωB97M-V": 5.64, "PBE0-D3(BJ)": 5.67, "r²SCAN-D4": 5.93, "B2GP-PLYP-D3(BJ)": 6.02, "CCSD(T)": 5.81}, {"member": "e⁻ + WO2(OH)2 → WO(OH)2 + O⁻", "ωB97M-V": 5.36, "PBE0-D3(BJ)": 5.64, "r²SCAN-D4": 5.89, "B2GP-PLYP-D3(BJ)": 5.79, "CCSD(T)": 5.59}], "agreement": {"margin": 0.05, "all methods": {"on_each_member's_sign": {"agree": 3, "disagree": 0}, "on_each_pair's_order": {"agree": 1, "disagree": 0, "too_close_to_tell": 2}}, "PBE0-D3(BJ) against ωB97M-V": {"on_each_member's_sign": {"agree": 3, "disagree": 0}, "on_each_pair's_order": {"agree": 2, "disagree": 0, "too_close_to_tell": 1}, "mean_difference": 0.2, "mean_absolute_difference_as_percent_of_the_mean_size": 3.7, "mean_absolute_difference_in_changes_between_members_as_percent_of_their_mean_size": 47.3}, "r²SCAN-D4 against ωB97M-V": {"on_each_member's_sign": {"agree": 3, "disagree": 0}, "on_each_pair's_order": {"agree": 1, "disagree": 0, "too_close_to_tell": 2}, "mean_difference": 0.523, "mean_absolute_difference_as_percent_of_the_mean_size": 9.8, "mean_absolute_difference_in_changes_between_members_as_percent_of_their_mean_size": 83.6}, "B2GP-PLYP-D3(BJ) against ωB97M-V": {"on_each_member's_sign": {"agree": 3, "disagree": 0}, "on_each_pair's_order": {"agree": 3, "disagree": 0}, "mean_difference": 0.41, "mean_absolute_difference_as_percent_of_the_mean_size": 7.6, "mean_absolute_difference_in_changes_between_members_as_percent_of_their_mean_size": 9.1}, "CCSD(T) against ωB97M-V": {"on_each_member's_sign": {"agree": 3, "disagree": 0}, "on_each_pair's_order": {"agree": 3, "disagree": 0}, "mean_difference": 0.21, "mean_absolute_difference_as_percent_of_the_mean_size": 3.9, "mean_absolute_difference_in_changes_between_members_as_percent_of_their_mean_size": 10.9}}}, {"quantity": "the threshold at 0 K of dissociative ionisation, in eV", "methods_and_checks": ["A threshold is the least energy that an electron has to bring for the parts at rest, with no barrier or resonance calculated, and a negative one means that the step gives out energy. Single points in PySCF, in a triple-zeta basis with diffuse functions (quadruple zeta for CCSD(T)), on ωB97X-D3(BJ) structures, with a shared spin–orbit shift and, unless the value is vertical, zero-point energy. A member may never have been made. Each ion has the lowest form that any start reached. Other isomers weren't searched for, and may lie lower. The check that follows covers only the members that are marked as within it. On 16 measured thresholds of dissociative ionisation (of halomethanes, three hydrides and three carbonyls), ωB97M-V is off by a mean of 0.25 eV (2.1%), which passes the limit of 3% that was set beforehand, as do its trends."], "members": [{"member": "e⁻ + WO2 → WO⁺ + O + 2 e⁻", "note": "CCSD(T) is unsure, since its triples move it by 0.71 eV for this value. In ωB97M-V, WO2 is a mixture of spins (⟨S²⟩ is 0.44, against 0.00 for a pure singlet), and no energy is corrected for that.", "ωB97M-V": 14.63, "PBE0-D3(BJ)": 14.49, "r²SCAN-D4": 14.91, "B2GP-PLYP-D3(BJ)": 14.77, "CCSD(T)": 14.68}, {"member": "e⁻ + WO2(OH) → WO(OH)⁺ + O + 2 e⁻", "ωB97M-V": 15.19, "PBE0-D3(BJ)": 15.14, "r²SCAN-D4": 15.44, "B2GP-PLYP-D3(BJ)": 15.34, "CCSD(T)": 15.3}, {"member": "e⁻ + WO2(OH)2 → WO(OH)2⁺ + O + 2 e⁻", "ωB97M-V": 14.77, "PBE0-D3(BJ)": 14.76, "r²SCAN-D4": 15.03, "B2GP-PLYP-D3(BJ)": 14.97, "CCSD(T)": 14.9}], "agreement": {"margin": 0.05, "all methods": {"on_each_member's_sign": {"agree": 3, "disagree": 0}, "on_each_pair's_order": {"agree": 3, "disagree": 0}}, "PBE0-D3(BJ) against ωB97M-V": {"on_each_member's_sign": {"agree": 3, "disagree": 0}, "on_each_pair's_order": {"agree": 3, "disagree": 0}, "mean_difference": -0.0667, "mean_absolute_difference_as_percent_of_the_mean_size": 0.4, "mean_absolute_difference_in_changes_between_members_as_percent_of_their_mean_size": 23.2}, "r²SCAN-D4 against ωB97M-V": {"on_each_member's_sign": {"agree": 3, "disagree": 0}, "on_each_pair's_order": {"agree": 3, "disagree": 0}, "mean_difference": 0.263, "mean_absolute_difference_as_percent_of_the_mean_size": 1.8, "mean_absolute_difference_in_changes_between_members_as_percent_of_their_mean_size": 5.4}, "B2GP-PLYP-D3(BJ) against ωB97M-V": {"on_each_member's_sign": {"agree": 3, "disagree": 0}, "on_each_pair's_order": {"agree": 3, "disagree": 0}, "mean_difference": 0.163, "mean_absolute_difference_as_percent_of_the_mean_size": 1.1, "mean_absolute_difference_in_changes_between_members_as_percent_of_their_mean_size": 10.7}, "CCSD(T) against ωB97M-V": {"on_each_member's_sign": {"agree": 3, "disagree": 0}, "on_each_pair's_order": {"agree": 3, "disagree": 0}, "mean_difference": 0.0967, "mean_absolute_difference_as_percent_of_the_mean_size": 0.7, "mean_absolute_difference_in_changes_between_members_as_percent_of_their_mean_size": 14.3}}}, {"quantity": "the threshold at 0 K of dissociative attachment, with the electron on what remains, in eV", "methods_and_checks": ["A threshold is the least energy that an electron has to bring for the parts at rest, with no barrier or resonance calculated, and a negative one means that the step gives out energy. Single points in PySCF, in a triple-zeta basis with diffuse functions (quadruple zeta for CCSD(T)), on ωB97X-D3(BJ) structures, with a shared spin–orbit shift and, unless the value is vertical, zero-point energy. A member may never have been made. Each ion has the lowest form that any start reached. Other isomers weren't searched for, and may lie lower. Thresholds of attachment aren't checked against measurements."], "members": [{"member": "e⁻ + WO2 → WO⁻ + O", "note": "In ωB97M-V, WO2 is a mixture of spins (⟨S²⟩ is 0.44, against 0.00 for a pure singlet), and no energy is corrected for that.", "ωB97M-V": 5.57, "PBE0-D3(BJ)": 5.7, "r²SCAN-D4": 6.16, "B2GP-PLYP-D3(BJ)": 6.05, "CCSD(T)": 5.78}, {"member": "e⁻ + WO2(OH) → WO(OH)⁻ + O", "note": "The methods disagree on the spin of WO(OH)⁻: the singlet is lower in r²SCAN-D4, by up to 0.05 eV. The relaxed WO(OH)⁻ is taken as the triplet in every method.", "ωB97M-V": 5.57, "PBE0-D3(BJ)": 5.79, "r²SCAN-D4": 6.31, "B2GP-PLYP-D3(BJ)": 5.96, "CCSD(T)": 5.73}, {"member": "e⁻ + WO2(OH)2 → WO(OH)2⁻ + O", "ωB97M-V": 5.99, "PBE0-D3(BJ)": 6.12, "r²SCAN-D4": 6.52, "B2GP-PLYP-D3(BJ)": 6.33, "CCSD(T)": 6.07}], "agreement": {"margin": 0.05, "all methods": {"on_each_member's_sign": {"agree": 3, "disagree": 0}, "on_each_pair's_order": {"agree": 2, "disagree": 1}}, "PBE0-D3(BJ) against ωB97M-V": {"on_each_member's_sign": {"agree": 3, "disagree": 0}, "on_each_pair's_order": {"agree": 2, "disagree": 0, "too_close_to_tell": 1}, "mean_difference": 0.16, "mean_absolute_difference_as_percent_of_the_mean_size": 2.8, "mean_absolute_difference_in_changes_between_members_as_percent_of_their_mean_size": 21.4}, "r²SCAN-D4 against ωB97M-V": {"on_each_member's_sign": {"agree": 3, "disagree": 0}, "on_each_pair's_order": {"agree": 2, "disagree": 0, "too_close_to_tell": 1}, "mean_difference": 0.62, "mean_absolute_difference_as_percent_of_the_mean_size": 10.9, "mean_absolute_difference_in_changes_between_members_as_percent_of_their_mean_size": 50.0}, "B2GP-PLYP-D3(BJ) against ωB97M-V": {"on_each_member's_sign": {"agree": 3, "disagree": 0}, "on_each_pair's_order": {"agree": 2, "disagree": 0, "too_close_to_tell": 1}, "mean_difference": 0.403, "mean_absolute_difference_as_percent_of_the_mean_size": 7.1, "mean_absolute_difference_in_changes_between_members_as_percent_of_their_mean_size": 33.3}, "CCSD(T) against ωB97M-V": {"on_each_member's_sign": {"agree": 3, "disagree": 0}, "on_each_pair's_order": {"agree": 2, "disagree": 0, "too_close_to_tell": 1}, "mean_difference": 0.15, "mean_absolute_difference_as_percent_of_the_mean_size": 2.6, "mean_absolute_difference_in_changes_between_members_as_percent_of_their_mean_size": 31.0}}}]}